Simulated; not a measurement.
{"material": "amorphous Si₁₀As₅Te₅₀S₃₅", "nominal_atomic_percent": {"As": 5.0, "S": 35.0, "Si": 10.0, "Te": 50.0}, "how_its_cells_were_made": "A learned potential (a NEP) cooled 6 melts of about 100 atoms (starting temperature 1200 K) at 0.7 K/ps, under 0.3 GPa, and another, PET-MAD, annealed them. VASP, in r²SCAN+rVV10 without spin, then relaxed each glass's atoms and volume at 0 K. The melts were cooled under a load, which was chosen to bring six trial glasses near their measured densities. So fast a quench leaves more disorder than a real glass has, and the composition may really crystallise or unmix.", "caution": "Some of these results are doubtful; see the notes after them.", "cell": "Number 5 of 6. One cell's values scatter about the glass's.", "atoms_in_the_cell": {"As": 4, "S": 35, "Si": 10, "Te": 50}, "structure": {"method": "A learned potential's quench, last relaxed in r²SCAN+rVV10 by our DFT code.", "cubic_cell_side_angstrom": 14.677, "positions_angstrom": {"As": [[9.79, 2.92, 0.05], [8.74, 8.38, 8.09], [13.82, 5.54, 11.55], [3.5, 0.81, 10.09]], "S": [[4.08, 13.67, 11.32], [4.47, 3.8, 14.07], [6.46, 6.83, 13.6], [13.87, 7.73, 10.82], [0.74, 9.34, 8.12], [8.31, 3.82, 13.23], [8.46, 6.9, 6.34], [3.26, 7.16, 13.96], [2.71, 7.98, 10.24], [4.78, 9.66, 12.27], [5.85, 1.94, 11.34], [0.3, 5.82, 13.42], [7.93, 10.03, 13.85], [5.12, 9.41, 1.14], [11.29, 0.12, 0.45], [4.39, 5.17, 11.16], [7.43, 11.57, 2.47], [10.79, 7.7, 8.96], [9.92, 6.98, 12.44], [4.17, 1.71, 4.33], [6.89, 10.76, 6.92], [7.65, 7.22, 9.79], [10.21, 4.58, 10.33], [6.9, 11.55, 10.71], [1.36, 11.2, 11.07], [1.59, 14.28, 9.35], [3.05, 13.83, 6.45], [10.09, 0.94, 13.66], [3.66, 11.27, 8.79], [2.49, 2.12, 11.69], [0.54, 5.76, 8.38], [5.82, 12.46, 14.09], [11.53, 4.13, 13.7], [12.17, 6.3, 5.38], [0.94, 4.87, 10.23]], "Si": [[9.6, 6.65, 10.35], [2.21, 9.94, 9.56], [2.65, 12.62, 10.15], [0.78, 7.62, 9.39], [10.0, 4.84, 12.44], [6.41, 10.98, 12.67], [4.67, 5.75, 13.2], [4.3, 3.2, 12.02], [6.65, 10.92, 0.68], [5.01, 8.38, 13.95]], "Te": [[13.6, 2.3, 8.99], [8.57, 13.21, 11.27], [0.36, 12.74, 14.48], [0.79, 4.67, 4.21], [11.65, 3.07, 3.14], [10.3, 11.82, 9.47], [8.48, 8.13, 2.74], [10.16, 6.5, 1.34], [1.45, 7.14, 5.25], [4.4, 12.87, 4.73], [11.85, 10.5, 1.79], [2.13, 4.64, 1.77], [10.46, 9.38, 5.52], [9.0, 11.78, 5.46], [3.12, 3.88, 7.39], [12.56, 5.63, 2.9], [4.49, 6.55, 3.64], [11.52, 10.27, 11.44], [11.07, 12.97, 3.75], [0.28, 9.66, 14.06], [12.29, 10.27, 7.43], [10.97, 4.6, 6.46], [7.53, 1.18, 2.12], [4.31, 6.31, 6.51], [6.63, 3.47, 9.33], [5.29, 2.82, 2.54], [7.88, 14.18, 8.23], [5.93, 9.17, 5.45], [12.0, 0.03, 9.3], [13.71, 9.19, 3.51], [2.17, 12.47, 1.88], [14.33, 1.45, 2.42], [1.34, 9.25, 1.93], [7.02, 4.92, 6.64], [7.35, 14.53, 5.46], [1.8, 0.49, 0.86], [8.9, 1.96, 8.89], [11.84, 12.47, 13.07], [0.25, 12.45, 4.34], [9.01, 1.89, 4.34], [13.02, 12.75, 6.55], [12.88, 2.54, 6.32], [6.97, 5.71, 2.89], [13.55, 13.96, 11.5], [9.5, 13.11, 1.39], [1.22, 0.22, 5.09], [14.65, 3.74, 0.32], [12.47, 8.46, 14.59], [3.38, 10.32, 4.91], [5.15, 2.23, 6.57]]}}, "density": {"method": "The volume that VASP's r²SCAN+rVV10 gave after the learned potential's quench.", "known_error": "It was about 4% under the measured density in 32 chalcogenide glasses and films.", "g_per_cm3": 4.24}, "thermal_conductivity": {"method": "Calculated by the harmonic theory of Allen and Feldman, in r²SCAN+rVV10 without spin, by our plane-wave PAW DFT code. That relaxed the cell's atoms again at its volume, to 0.003 eV/Å, and found its force constants by perturbation theory, at 300 eV and Γ. They were interpolated to 4×4×4 wavevectors. The long-ranged forces of the Born charges are left out in this cell, where the filled and empty levels at that k-point, which may be a defect's, lie within 0.5 eV, and the levels there are smeared by 0.05 eV. A mode's diffusivity sums its couplings to the others by the heat flux, and we gave that sum's delta function a Gaussian's standard deviation of 0.41 meV, which is four spacings of the lower half of the modes. The modes have Bose–Einstein statistics, and the structure is frozen at every temperature. Anharmonicity, the long free paths of sound waves, any electrons' heat and a film's interfaces are left out.", "known_error": "It usually reads low, and it failed its check on changes. For about 35 chalcogenide glasses and films at room temperature, it gave a median of about 0.75 of the measured value, and 0.6 to 1.15 for eight in ten. Most bulk selenides read about 0.7, as did Ge₂Sb₂Te₅, the best-measured film, while one laboratory's films and two Te-rich glasses mostly read high. It followed the changes among bulk Ge–Ga–Se glasses, but among like tellurides it did worse than assuming none. Other temperatures are unchecked, and many such glasses soften or crystallise below 600 K.", "cautions": ["Some of these results are doubtful; see the notes after them."], "at_300_k_w_per_m_k": 0.14, "along_x_y_and_z_at_300_k_w_per_m_k": [0.119, 0.177, 0.124], "by_temperature_w_per_m_k": {"100 K": 0.129, "150 K": 0.135, "200 K": 0.138, "250 K": 0.139, "300 K": 0.14, "400 K": 0.141, "500 K": 0.142, "600 K": 0.142}, "notes_on_the_results": {"cautions": ["In this cell, some interpolated modes away from Γ are imaginary, and are left out."]}}, "notes_on_the_results": {"caution": ["Some or all of this glass's cells have partly unmixed, into domains about as wide as a cell. So the values can depend on the cell's size, and needn't be a uniform glass's. "]}, "run_times": ["r²SCAN+rVV10 relaxation, perturbation theory and Allen–Feldman sums in our DFT code (99 atoms): 953 s on 16 vCPUs (AMD EPYC)."]}